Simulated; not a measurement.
{"formula": "LaCoCuAl5", "space_group": "Imm2", "property": "optical response and colour of a metal", "method": {"name": "r²SCAN", "program": "dft", "known_error": "In our tests on 21 metals, its reflectance near 633 nm missed the measured one by 4 percentage points in the median, but by 19 to 28 in copper, TiN and AuAl₂, and in an earlier test by 38 in VN."}, "notes": ["The spectrum is that of independent particles, without local fields or spin–orbit coupling. The free electrons' damping isn't calculated, but taken as 0.1 eV. The transitions between bands are smeared by 0.1 eV, and their lifetimes, which would smooth peaks and dips, are left out.", "A reflectance is a flat surface's at normal incidence, and the colour is that of its mirror reflection in daylight. They and ε are means over polarisations. The film is free-standing and has that mean ε, and the sunlight is AM1.5G. The sphere is far smaller than the wavelength, and a value for a range is a mean over photon energy. The dip is the lowest clear local minimum from 390 to 750 nm, and its place is only rough.", "r²SCAN misplaces the f levels of La, so the transitions from or to them are unreliable.", "The lowest plasmon is taken as the first energy at which ε₁ rises through zero with an ε₂ under 2, or under 5 if that zero is sharp. The strongest peak of energy loss can lie far higher. Over 8 eV ε₁ often grazes zero, so the plasmon can be many eV wide, and another zero could have counted. Its energy hasn't been tested against measurement.", "The remaining notes are on the crystal's structure and ground state.", "r²SCAN puts the magnetic metals Cr, Fe and Co too low in energy beside many of their compounds, so one that has been made can seem unstable, most of all where that element is among its competing phases."], "values": {"unscreened_plasma_energy_of_free_electrons_eV": 4.41, "least_unscreened_plasma_energy_over_polarisations_eV": 3.98, "polarisation_of_plasmon_and_onset": "along a", "lowest_plasmon_eV": 14.65, "interband_onset_eV": null, "reflectance_percent": {"450 nm": 58, "550 nm": 57, "633 nm": 54, "650 nm": 53}, "permittivity_at_633_nm": {"ε1": 5.4, "ε2": 24}, "dip_in_reflectance": {"wavelength_nm": 750, "reflectance_percent": 52}, "interband_ε2": {"0.5 eV": 43, "0.75 eV": 41, "1 eV": 27, "1.25 eV": 22, "1.5 eV": 22, "2 eV": 24, "3 eV": 15, "5 eV": 8.6}, "colour_CIELAB": {"L*": 80, "a*": -2, "b*": -1, "C*": 3}, "sunlight_absorbed_by_an_opaque_piece_percent": 42, "daylight_through_a_10_nm_film_percent": 17, "width_of_hyperbolic_range_eV": 0.0, "absorption_of_a_small_sphere_in_water_um2_per_um3": {"400 to 700 nm": 13, "700 to 1350 nm": 5.6}, "mean_interband_ε2_from_800_to_2500_nm": 31}, "structure": {"cell": {"a": 4.016, "b": 7.067, "c": 9.709}, "sites": [["La", "2a", 0, 0, 0], ["Co", "2b", 0, 0.5, 0.234], ["Cu", "2b", 0, 0.5, 0.7595], ["Al", "2b", 0, 0.5, 0.0017], ["Al", "4d", 0, 0.182, 0.6622], ["Al", "4d", 0, 0.1951, 0.3423]], "relaxed_in": "r²SCAN", "starting_structure": "a calculated one from the Open Quantum Materials Database"}, "ground_state": {"method": "r²SCAN", "program": "dft", "energy_above_hull_meV_per_atom": 24, "magnetic_order": "none"}, "notes_on_the_results": {"notes": ["The free electrons' plasma energy is 4.41 eV (4.7 along a, 4.0 along b and 4.5 along c). The plasmon is given for light polarised along a, where the crystal conducts best. That polarisation's ε₁ first rises through zero at 1.49 eV, but with an ε₂ of 20 that is too damped to count as a plasmon. The lowest zero that is sharp, or has little loss, is the plasmon at 14.65 eV.", "For light polarised along a, the ε₂ of the transitions between bands is already over 1 at 0.3 eV, the lowest energy that is looked at, so no onset is given. A clear window, in which it stays under 1 just above the plasmon, is looked for only where the plasmon lies under 5 eV.", "At 633 nm, depending on the polarisation, it reflects 51% along a, 53% along b and 57% along c, a contrast of 6 points.", "The absorption of a small sphere of it in water has no strong, clear peak between 0.5 and 5 eV, but rises to 62 μm² per μm³ by 5 eV. The sphere's plasmon needs ε₁ near −3.5 and a small ε₂.", "From 1.05 eV to 1.49 eV, ε₁ is negative for one polarisation and positive for another, and that is the widest of several such stretches. But to count as hyperbolic it has to be larger in size than ε₂ in both, and no such range is 0.05 eV wide. Within that stretch it comes nearest at 1.25 eV, where ε is −4.1 + 21i along a, 4.7 + 25i along b and 3.1 + 23i along c."]}, "run_times": {"this_property": ["r²SCAN single point with independent-particle optics (8 atoms, 540 k-points, 270-point k-mesh for the optics, 91 bands, k·p interpolation between the k-points): 69 s on 4 vCPUs (AMD EPYC)."]}}